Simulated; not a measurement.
{"formula": "Ba8PdAu2P", "space_group": "P2/m", "property": "electric field gradients and quadrupole couplings", "method": {"name": "r²SCAN", "program": "dft", "known_error": "These runs use's own PAW data, which differ from the ground state's."}, "notes": ["The gradients are for atoms at rest. Vzz is the tensor's principal value of largest size. A coupling is the size of eQVzz/h, for the isotope's tabulated quadrupole moment Q (Stone, IAEA, INDC(NDS)-0833, 2021). A site's number counts its element's sites in the structure's order.", "Spin–orbit coupling is left out, which can move the gradients at and beside Au. In our tests it moved some heavy elements' by next to nothing, and Bi's in Bi₂Se₃ by over half."], "caution": "Some of these results are doubtful; see the notes after them.", "values": {"sites": {"Ba1": {"Vzz_1e21_V_per_m2": -5.1, "asymmetry": 0.24, "isotope": "137Ba", "quadrupole_coupling_size_MHz": 29.1, "highest_NQR_line_MHz": 14.7}, "Ba2": {"Vzz_1e21_V_per_m2": -15.0, "asymmetry": 0.3, "isotope": "137Ba", "quadrupole_coupling_size_MHz": 85.5, "highest_NQR_line_MHz": 43.4}, "Ba3": {"Vzz_1e21_V_per_m2": -11.3, "asymmetry": 0.65, "isotope": "137Ba", "quadrupole_coupling_size_MHz": 64.5, "highest_NQR_line_MHz": 34.4}, "Pd": {"Vzz_1e21_V_per_m2": null}, "Au": {"Vzz_1e21_V_per_m2": -7.95, "asymmetry": 0.86, "Vzz_axis": "at 82° to its shortest bond (to Ba)", "isotope": "197Au", "quadrupole_coupling_size_MHz": 105, "highest_NQR_line_MHz": 58.7}, "P": {"Vzz_1e21_V_per_m2": 0.24, "asymmetry": 0.78}}}, "structure": {"cell": {"a": 7.69, "b": 9.477, "c": 7.836, "beta": 90.41}, "sites": [["Ba", "2m", 0.2773, 0, 0.3129], ["Ba", "2n", 0.2698, 0.5, 0.3067], ["Ba", "4o", 0.2094, 0.2491, 0.8203], ["Pd", "1a", 0, 0, 0], ["Au", "2l", 0.5, 0.2527, 0.5], ["P", "1b", 0, 0.5, 0]], "relaxed_in": "r²SCAN", "starting_structure": "a calculated one from the Alexandria database"}, "ground_state": {"method": "r²SCAN", "program": "dft", "energy_above_hull_meV_per_atom": 26, "magnetic_order": "none"}, "notes_on_the_results": {"notes": ["In 10²¹ V/m², Vzz comes out as +3.7 (asymmetry 0.30) at Pd. That isn't given as a value, since it's what is left of large parts that cancel, on which our codes have disagreed.", "By Löwdin's projections in the DFT code, Au's d orbitals hold 9.71 electrons, and dxy + dx²−y² − (dxz + dyz)/2 − dz² is 0.00, with z along the axis of Vzz. These counts move charge from anions to cations, so they compare only between sites with like neighbours, and to about 0.03 electron. A positive imbalance makes Vzz more positive, but uneven p orbitals, which aren't counted, often outweigh it.", "The gradient at Au is less sure than the known error says. Those of linear gold(I) were 11 to 38% too small, and those of square-planar gold(III) up to 1.9 mm/s off, most of all where the measured one is near zero.", "At Ba1, Ba2, Ba3 and P, a coarser mesh of k-points may change the gradient by up to a quarter, or by 0.04 × 10²¹ V/m² where it is small.", "Where the asymmetry is near 1, Vzz's sign and axis say little."]}, "run_times": {"this_property": ["r²SCAN single point with electric field gradients (12 atoms, 336 k-points): 2.2 min on 4 vCPUs (Intel Xeon).", "r²SCAN single point with electric field gradients on a coarser k-mesh as a check (12 atoms, 160 k-points): 57 s on 4 vCPUs (Intel Xeon).", "r²SCAN single point (12 atoms, 160 k-points): 31 s on 16 vCPUs (AMD EPYC).", "Together these used 21 vCPU-minutes."]}}